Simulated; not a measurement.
{"formula": "TaNbC2", "space_group": "R-3m", "property": "surface energy and work function", "of": {"face": "(1 0 -1 1)", "terminations": ["Nb, with C at 0.67 Å beneath it as cut", "C, with Ta at 0.68 Å beneath it as cut"]}, "method": {"name": "r²SCAN on a slab", "program": "dft", "known_error": "In our r²SCAN tests, work functions were 0.2 eV too low on average and up to 0.7 (37 faces of 16 crystals), and five elements' mean surface energies within 21% of measurement; compounds' are untested."}, "notes": ["The surface stress is rough: in our test on one face of a metal, it went from 0.8 to 1.9 N/m with the mesh and the thickness.", "The slab's two sides differ, so its energy and stress are their means, and any pair of numbers is in the order of the terminations.", "The slab is bare and stoichiometric. A learned potential (PET-OMat) chose its cut and starting positions, from which r²SCAN relaxed it, with its middle held. A reconstruction may have been missed, and no other thickness was tried.", "The values leave out spin–orbit coupling."], "values": {"mean_surface_energy_J_per_m2": 2.92, "work_function_eV": [3.43, 5.01], "mean_tensile_surface_stress_averaged_over_directions_N_per_m": 0.2, "outer_atoms_move_out_from_slab_middle_A": [{"Nb": -0.24}, {"C": -0.18}]}, "structure": {"cell": {"a": 3.162, "c": 15.501}, "sites": [["Ta", "3a", 0, 0, 0], ["Nb", "3b", 0, 0, 0.5], ["C", "6c", 0, 0, 0.2516]], "relaxed_in": "r²SCAN", "starting_structure": "a calculated one from the Materials Project", "slab": {"atoms": 24, "thickness_A": 16.2, "surface_cell": {"a": 3.16, "b": 5.48, "gamma": 106.8}}}, "ground_state": {"method": "r²SCAN", "program": "dft", "energy_above_hull_meV_per_atom": 18, "magnetic_order": "none"}, "notes_on_the_results": {"notes": ["The cut breaks 18.1 Nb–C (2.25 Å), 18.1 Ta–Nb (3.16 Å), 12.1 Nb–Nb (3.16 Å), 12.1 Ta–C (2.22 Å) and 12.1 Ta–Ta (3.16 Å) bonds per nm², for the two new faces together.", "Another cut of this face gives 2.79 J/m².", "The remaining notes are on the crystal's structure and ground state.", "The crystal lies 18 meV per atom above another structure of this formula, one from our own calculations in space group P6_3/mmc."]}, "run_times": {"this_property": ["The learned potential PET-OMat, first guess at the structure, which DFT may not use (4 atoms): 8 s on 4 vCPUs (Intel Xeon).", "The learned potential PET-OMat, screening and relaxations of candidate slabs, 3 runs (at most 112 atoms): from 24 s (1 face) to 59 s (13 faces) on 16 vCPUs, summing to 1.9 min.", "r²SCAN relaxation in a fixed cell (28 atoms, 72 k-points, cell with vacuum, 7 steps): 22 s on 16 vCPUs (AMD EPYC).", "r²SCAN single point (28 atoms, 162 k-points, cell with vacuum): 3 s on one H100 GPU.", "r²SCAN single point (4 atoms, 4,698 k-points): 22 s on 4 vCPUs (AMD EPYC 9R45).", "r²SCAN relaxation in a fixed cell, 3 runs (cell with vacuum, 6 steps): from 23 s (24 atoms, 84 k-points) to 67 s (48 atoms, 42 k-points) on 16 vCPUs (AMD EPYC), summing to 2.4 min.", "r²SCAN single point, 5 runs: from 20 s (8 atoms, 2,250 k-points) to 80 s (48 atoms, 90 k-points, cell with vacuum) on 16 vCPUs (AMD EPYC), summing to 3.4 min.", "r²SCAN single point (4 atoms, 4,500 k-points): 46 s on 4 vCPUs (AMD EPYC).", "Together these used 2.2 vCPU-hours and 3 s of an H100.", "These runs were for 4 cuts of its faces together."]}}